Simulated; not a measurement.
{"film": "amorphous In–Ga oxide (In:Ga = 1:2)", "defect": "one H in an oxygen vacancy", "method": "Plane-wave PAW DFT in VASP 6.6.1, with the potentials In_d, Ga_d_GW, Zn, O and H, at 450 eV, in a periodic amorphous cell of about 72 metal atoms, made self-consistent at the one k-point (¼, ¼, ¼). Each run begins with a rough one in PBEsol, which in a charged cell gives a BRMIX warning, as it starts from neutral atoms. Every run is a single point at a structure that r²SCAN relaxed in our DFT code, in a cell that a learned potential had quenched. A defect's structure is a minimum from a search about one site. It needn't be the lowest there, nor its charge the stable one. The cell has one defect for about 100 O, and a uniform background cancels any charge. Its O are matched to the perfect film's by the least movement, which also names any vacant site, and a distance from the defect is from the nearest of that site and its H. r²SCAN and LAK are meta-GGAs, and HSE06 is a screened hybrid. A hyperfine coupling, as ESR or ENDOR sees it, is between the cell's one unpaired electron and a nucleus, with the atoms at rest, scalar relativity and no spin–orbit coupling. It has an isotropic (Fermi contact) part and a dipolar one, and its principal values include both. The core's polarisation is included for O, and left out for the metals. The nuclear g-factors are 5.586 for ¹H, −0.758 for ¹⁷O, 1.231 for ¹¹⁵In, 1.344 for ⁶⁹Ga and 0.350 for ⁶⁷Zn, from PySCF's table. An atom's spin is that within its own sphere, so the atoms' spins add up to less than one, and H's small sphere holds only about 37% of a neutral H atom's. The spread is the share of the atoms over which the spin lies, by the participation ratio of their spins' sizes. The pattern's standard deviation is that in field of all the ESR lines together, resolved splittings included, from the couplings of all the cell's In, Ga and H, taken as those isotopes, over all directions, at a g of 2 and in a much greater field. It isn't one line's width, and where one nucleus gives most of it, ESR may see separate lines. In, Ga and Zn count as bonded to O within 2.65, 2.35 and 2.5 Å, and to H within 2.45, 2.2 and 2.25, and H to O within 1.3.", "film's_making": "The film is modelled by 8 cubic, periodic and stoichiometric cells of 180 atoms, with no surface and no hydrogen of their own. A learned potential cooled each from a melt, at 10 K/ps from 1,900 to 700 K, at no pressure. r²SCAN relaxed the cells to zero pressure, though a cube keeps a shear stress of about 1 GPa, and aged them: it put a vacancy (neutral, and +2) or a proton at each O, or a hydride beside each metal atom, relaxed, undid that and relaxed again, and kept any form that was over 0.04 eV lower with no O–O or metal–metal bond. A wider search can still find lower ones. A sputtered or ALD film isn't made so, and its structure may differ.", "known_errors": "Such a form is almost never the stable one, and many sites have none. Of about 2,100, 99% lay over the mean of the two neighbouring charges in HSE06, and a neutral H atom by 1.7 to 3.2 eV. In eight small radicals in r²SCAN, each element's largest principal values were on average within 3% of those of PySCF with all electrons. In another, whose spin lies in a p orbital of O, r²SCAN's isotropic part there was 50% too large, and HSE06's 4%. At a Zn with spin in its d shell, the core's term that is left out can exceed the isotropic coupling. In six defects' cells in r²SCAN, four k-points moved the largest isotropic coupling by at most 3%, though in three the gap closed, so a larger cell, which wasn't tried, might not hold the electron so. LAK's and HSE06's values are at r²SCAN's structure, and would differ at their own. No second code has repeated a film.", "lab_check": "Against the largest principal values at ten nuclei, of interstitial Zn in ZnSe, H in CaF₂, muonium in MgO and the radicals ZnH, GaO and InO, HSE06's median miss was 5%, with eight within 30%, which passes our bars of 15% and three quarters. r²SCAN's was 5%, and LAK's 6%. But the only Ga and In among them, in GaO and InO, were 46 and 68% too small in HSE06, 30 and 44% in r²SCAN, and 10 and 12% in LAK. We found no measured coupling of a vacancy, or in a film.", "series": "Hyperfine couplings: single H atoms in oxygen vacancies in amorphous In–Ga oxide (In:Ga = 1:2)", "cell": {"name": "cell 1, site 135", "atoms_with_no_defect": "In24 Ga48 O108", "side_Å": 13.02, "film's_density_g/cm³": 5.82}, "charge": "0", "hydrogen_is": "H on metal", "metals_about_the_vacant_site_in_the_perfect_film": "InGa3", "atoms_within_4_Å_of_the_defect_or_described_below,_by_their_numbers_in_this_cell,_xyz_in_Å": "the vacant site: 0.38 0.32 -0.36; H 179: 0.00 0.00 0.00; Ga 64: 0.27 -1.24 0.99; In 16: -1.35 1.14 -1.15; Ga 51: 1.99 1.83 0.23; Ga 44: 1.77 -0.78 -1.96; O 123: 1.18 1.19 1.77; O 158: 2.80 0.64 -1.03; O 147: -2.38 -0.69 -0.61; O 96: 1.83 -1.86 -0.45; O 156: -0.04 -1.62 -2.28; O 86: -0.59 -2.80 0.22; O 92: -0.95 -1.20 2.49; Ga 28: -1.53 -2.16 -1.27; O 117: 1.23 0.51 -3.22; O 101: -1.67 1.61 2.05; O 134: 1.59 -1.86 2.08; O 116: 1.90 3.26 -0.90; Ga 41: -0.06 2.08 2.86; Ga 67: -2.36 -0.06 2.63; Ga 53: -0.39 -0.51 -3.78; O 79: -1.61 0.81 -3.34; O 173: -2.98 2.34 -0.55; O 112: -0.61 4.12 -0.74; In 11: 3.10 2.14 -2.61; Ga 70: -3.11 0.53 -4.47; In 9: 3.65 4.49 -0.07", "about_this_form": ["A wider search in r²SCAN has since found a lower form at this site and charge."], "electrons": "one more than O²⁻, OH⁻, H⁻ and H₂ need", "spin's_spread": {"r²SCAN": 0.028, "LAK": 0.027, "HSE06": 0.024}, "atom_with_the_most_spin_in_its_sphere": {"r²SCAN": "In 16", "LAK": "In 16", "HSE06": "In 16"}, "nuclei,_which_are_any_H_and_the_atoms_with_the_most_spin_or_contact_density": [{"nucleus": "¹H of atom 179", "neighbours_(and_how_many_O_each_metal_has)": "Ga at 1.61 Å (4 O), In at 2.11 Å (3 O); nearest O at 2.44 and 2.56 Å", "spin_in_s,_p_and_d": {"r²SCAN": "0.017 0.004 0.000", "LAK": "0.013 0.005 0.000", "HSE06": "0.016 0.004 0.000"}, "isotropic_coupling_MHz": {"r²SCAN": 68.3, "LAK": 51.2, "HSE06": 59.7}, "principal_values_MHz": {"r²SCAN": [58.4, 58.8, 87.8], "LAK": [40.7, 41.2, 71.5], "HSE06": [49.3, 49.7, 80.1]}}, {"nucleus": "¹¹⁵In of atom 16", "neighbours": "O at 2.11, 2.17 and 2.23 Å; H at 2.11 Å; nearest metal Ga at 3.19 Å", "from_the_defect_Å": 2.07, "in_the_perfect_film": "O at 2.09, 2.12, 2.14, 2.16 and 2.18 Å; nearest metal Ga at 3.09 Å", "moved_from_there_Å": 0.14, "spin_in_s,_p_and_d": {"r²SCAN": "0.212 0.079 -0.004", "LAK": "0.225 0.083 -0.008", "HSE06": "0.243 0.076 0.000"}, "isotropic_coupling_MHz": {"r²SCAN": 6876, "LAK": 7212, "HSE06": 7052}, "principal_values_MHz": {"r²SCAN": [6797, 6800, 7031], "LAK": [7125, 7128, 7384], "HSE06": [6971, 6972, 7214]}}, {"nucleus": "⁶⁹Ga of atom 64", "neighbours": "O at 1.83, 1.93, 1.93 and 2.21 Å; H at 1.61 Å; nearest metal Ga at 3.03 Å", "from_the_defect_Å": 1.61, "in_the_perfect_film": "O at 1.85, 1.93, 1.96, 1.97 and 2.16 Å; nearest metal Ga at 3.04 Å", "moved_from_there_Å": 0.14, "spin_in_s,_p_and_d": {"r²SCAN": "0.038 0.040 0.004", "LAK": "0.039 0.041 0.003", "HSE06": "0.039 0.040 0.004"}, "isotropic_coupling_MHz": {"r²SCAN": 746, "LAK": 743, "HSE06": 734}, "principal_values_MHz": {"r²SCAN": [720, 720, 797], "LAK": [717, 718, 794], "HSE06": [709, 709, 785]}}, {"nucleus": "¹⁷O of atom 173", "neighbours_(and_how_many_O_each_metal_has)": "Ga at 1.87 Å (5 O), Ga at 1.95 Å (5 O), In at 2.11 Å (3 O)", "from_the_defect_Å": 3.83, "in_the_perfect_film": "Ga at 1.87 Å (5 O), Ga at 1.95 Å (5 O), In at 2.16 Å (5 O)", "moved_from_there_Å": 0.24, "spin_in_s,_p_and_d": {"r²SCAN": "0.005 0.050 0.000", "LAK": "0.005 0.052 0.000", "HSE06": "0.005 0.050 0.000"}, "isotropic_coupling_MHz": {"r²SCAN": -41.3, "LAK": -42.5, "HSE06": -41.6}, "principal_values_MHz": {"r²SCAN": [-31.1, -31.3, -61.3], "LAK": [-32.7, -32.9, -61.8], "HSE06": [-31.1, -31.4, -62.3]}}, {"nucleus": "¹⁷O of atom 79", "neighbours_(and_how_many_O_each_metal_has)": "Ga at 1.84 Å (5 O), Ga at 1.90 Å (4 O), In at 2.23 Å (3 O)", "from_the_defect_Å": 3.61, "in_the_perfect_film": "Ga at 1.85 Å (5 O), Ga at 1.93 Å (5 O), In at 2.18 Å (5 O)", "moved_from_there_Å": 0.15, "spin_in_s,_p_and_d": {"r²SCAN": "0.008 0.042 0.000", "LAK": "0.008 0.045 0.000", "HSE06": "0.008 0.041 0.000"}, "isotropic_coupling_MHz": {"r²SCAN": -69.7, "LAK": -71.1, "HSE06": -71.4}, "principal_values_MHz": {"r²SCAN": [-61.4, -61.5, -86.2], "LAK": [-63.0, -63.2, -87.1], "HSE06": [-62.9, -63.2, -88.1]}}, {"nucleus": "⁶⁹Ga of atom 70", "neighbours": "O at 1.82, 1.87, 1.90 and 1.90 Å; nearest metal Ga at 2.99 Å", "from_the_defect_Å": 5.39, "in_the_perfect_film": "O at 1.82, 1.88, 1.90, 1.93 and 2.29 Å; nearest metal Ga at 2.97 Å", "moved_from_there_Å": 0.06, "spin_in_s,_p_and_d": {"r²SCAN": "0.004 0.004 0.001", "LAK": "0.004 0.004 0.001", "HSE06": "0.004 0.005 0.001"}, "isotropic_coupling_MHz": {"r²SCAN": 79.9, "LAK": 74.5, "HSE06": 73.5}, "principal_values_MHz": {"r²SCAN": [76.5, 76.7, 86.5], "LAK": [70.8, 71.0, 81.6], "HSE06": [70.1, 70.3, 80.1]}}, {"nucleus": "¹¹⁵In of atom 9", "neighbours": "O at 2.05, 2.12, 2.18, 2.21, 2.30 and 2.55 Å; nearest metal Ga at 3.15 Å", "from_the_defect_Å": 5.31, "in_the_perfect_film": "O at 2.05, 2.11, 2.23, 2.27, 2.33 and 2.41 Å; nearest metal Ga at 3.18 Å", "moved_from_there_Å": 0.16, "spin_in_s,_p_and_d": {"r²SCAN": "0.001 0.001 0.000", "LAK": "0.001 0.001 0.000", "HSE06": "0.001 0.001 0.000"}, "isotropic_coupling_MHz": {"r²SCAN": 29.6, "LAK": 22.0, "HSE06": 24.6}, "principal_values_MHz": {"r²SCAN": [28.3, 28.5, 31.9], "LAK": [20.7, 20.9, 24.4], "HSE06": [23.4, 23.6, 26.7]}}], "ESR_pattern's_standard_deviation_mT": {"whole": {"r²SCAN": 706.3, "LAK": 740.8, "HSE06": 724.3}, "without_the_nucleus_that_adds_most": {"r²SCAN": 30.4, "LAK": 30.1, "HSE06": 29.7}}, "run_times": ["r²SCAN single point with spin, and hyperfine couplings, in VASP (180 atoms): 1,401 s on 16 vCPUs (Intel Xeon).", "LAK single point with spin, and hyperfine couplings, in VASP (180 atoms): 2,316 s on 16 vCPUs (AMD EPYC).", "HSE06 single point with spin, and hyperfine couplings, in VASP (180 atoms): 3,293 s on 32 vCPUs (Intel Xeon)."]}